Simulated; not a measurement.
{"material": "amorphous In₁₉Ge₁₃Se₆₈", "nominal_atomic_percent": {"Ge": 13.0, "In": 19.0, "Se": 68.0}, "how_its_cells_were_made": "A learned potential (a NEP) cooled 6 melts of about 100 atoms (starting temperature 1200 K) at 0.7 K/ps, under 0.3 GPa, and another, PET-MAD, annealed them. VASP, in r²SCAN+rVV10 without spin, then relaxed each glass's atoms and volume at 0 K. The melts were cooled under a load, which was chosen to bring six trial glasses near their measured densities. So fast a quench leaves more disorder than a real glass has, and the composition may really crystallise or unmix.", "cell": "Number 4 of 6. One cell's values scatter about the glass's.", "atoms_in_the_cell": {"Ge": 13, "In": 20, "Se": 70}, "structure": {"method": "A learned potential's quench, last relaxed in r²SCAN+rVV10 by our DFT code.", "cubic_cell_side_angstrom": 14.36, "positions_angstrom": {"Ge": [[3.29, 6.79, 3.34], [5.87, 1.4, 5.99], [2.37, 3.07, 14.16], [9.66, 4.7, 4.12], [12.22, 0.48, 3.51], [10.94, 11.21, 9.75], [13.71, 3.88, 13.68], [7.73, 13.95, 13.28], [11.99, 7.68, 9.68], [14.27, 10.09, 8.42], [12.84, 0.08, 9.54], [2.6, 13.97, 0.01], [8.0, 4.11, 11.7]], "In": [[14.31, 8.15, 2.29], [14.27, 12.09, 1.55], [10.7, 9.15, 1.69], [11.41, 2.39, 6.3], [2.82, 9.27, 10.79], [2.16, 12.59, 8.45], [3.31, 6.39, 14.34], [3.79, 9.3, 7.04], [11.59, 3.81, 9.82], [6.33, 7.51, 11.92], [3.34, 10.03, 0.55], [8.67, 0.91, 3.08], [10.66, 12.53, 0.81], [6.76, 12.21, 5.4], [5.03, 13.95, 2.36], [3.23, 4.41, 6.38], [8.91, 6.64, 9.58], [4.18, 1.74, 8.97], [6.94, 10.42, 8.99], [0.63, 2.33, 8.04]], "Se": [[2.04, 2.09, 5.56], [10.4, 0.16, 5.05], [14.15, 14.18, 7.58], [5.97, 9.73, 13.13], [4.4, 12.37, 0.01], [4.73, 11.6, 7.98], [6.63, 7.8, 9.33], [8.34, 6.41, 1.43], [4.07, 4.06, 1.01], [4.68, 7.99, 1.75], [1.33, 10.83, 6.63], [11.83, 5.78, 4.06], [11.33, 0.6, 1.27], [12.54, 7.47, 0.33], [1.4, 6.0, 2.05], [6.91, 0.8, 0.79], [1.57, 10.28, 2.48], [8.81, 12.18, 9.45], [6.55, 1.36, 10.31], [10.96, 9.3, 11.14], [13.03, 9.04, 4.39], [8.11, 6.49, 3.81], [7.33, 14.23, 6.97], [12.46, 2.44, 12.05], [2.55, 3.8, 9.02], [9.2, 3.78, 6.2], [2.09, 7.95, 5.07], [2.71, 14.32, 10.21], [8.11, 12.41, 3.05], [6.01, 13.82, 11.58], [12.09, 5.94, 11.24], [1.29, 4.67, 12.61], [4.37, 5.9, 11.94], [5.67, 3.64, 11.48], [5.75, 3.34, 7.3], [13.07, 2.57, 4.25], [0.0, 1.41, 10.91], [12.17, 12.78, 11.08], [10.91, 1.24, 8.83], [4.73, 5.32, 4.4], [0.61, 13.02, 13.62], [8.29, 8.71, 0.92], [12.42, 10.68, 0.22], [13.1, 4.1, 7.67], [12.15, 10.95, 7.71], [5.88, 8.49, 5.64], [10.31, 11.52, 3.27], [5.05, 10.7, 11.16], [12.19, 5.15, 0.67], [3.59, 0.5, 6.44], [9.58, 0.78, 12.36], [3.42, 1.33, 12.95], [1.98, 8.57, 13.19], [0.34, 2.37, 0.85], [14.23, 7.81, 8.98], [9.3, 2.92, 13.28], [2.57, 0.45, 2.19], [10.62, 7.25, 7.82], [8.62, 6.34, 12.35], [8.72, 11.84, 13.63], [8.85, 3.98, 9.47], [6.15, 1.84, 3.73], [1.13, 6.02, 6.0], [13.75, 13.11, 3.84], [0.88, 11.1, 10.36], [3.1, 7.64, 8.87], [4.64, 12.04, 4.03], [9.49, 3.31, 2.28], [7.64, 9.92, 6.35], [10.91, 7.98, 4.16]]}}, "density": {"method": "The volume that VASP's r²SCAN+rVV10 gave after the learned potential's quench.", "known_error": "It was about 4% under the measured density in 32 chalcogenide glasses and films.", "g_per_cm3": 4.92}, "thermal_conductivity": {"method": "Calculated by the harmonic theory of Allen and Feldman, in r²SCAN+rVV10 without spin, by our plane-wave PAW DFT code. That relaxed the cell's atoms again at its volume, to 0.003 eV/Å, and found its force constants by perturbation theory, at 300 eV and Γ. They were interpolated to 4×4×4 wavevectors, with the long-ranged forces of the Born charges. A mode's diffusivity sums its couplings to the others by the heat flux, and we gave that sum's delta function a Gaussian's standard deviation of 0.39 meV, which is four spacings of the lower half of the modes. The modes have Bose–Einstein statistics, and the structure is frozen at every temperature. Anharmonicity, the long free paths of sound waves, any electrons' heat and a film's interfaces are left out.", "known_error": "It usually reads low, and it failed its check on changes. For about 35 chalcogenide glasses and films at room temperature, it gave a median of about 0.75 of the measured value, and 0.6 to 1.15 for eight in ten. Most bulk selenides read about 0.7, as did Ge₂Sb₂Te₅, the best-measured film, while one laboratory's films and two Te-rich glasses mostly read high. It followed the changes among bulk Ge–Ga–Se glasses, but among like tellurides it did worse than assuming none. Other temperatures are unchecked, and many such glasses soften or crystallise below 600 K.", "at_300_k_w_per_m_k": 0.173, "along_x_y_and_z_at_300_k_w_per_m_k": [0.174, 0.204, 0.142], "by_temperature_w_per_m_k": {"100 K": 0.156, "150 K": 0.166, "200 K": 0.17, "250 K": 0.172, "300 K": 0.173, "400 K": 0.175, "500 K": 0.175, "600 K": 0.176}}, "dielectric_response": {"method": "Perturbation theory in r²SCAN+rVV10 by our DFT code, on one shifted k-point, with the ions' part from the harmonic modes at Γ. One soft mode can dominate that part in a cell.", "known_error": "These weren't checked against measurements, and defect levels in a quenched cell's gap can inflate them. In 99 chalcogenide cells the electronic constant was a median 6% above that of a method in VASP, and the static one 9%.", "electronic_dielectric_constant": 7.46, "static_dielectric_constant": 14.5, "mean_born_charges_e": {"Ge": 2.57, "In": 2.99, "Se": -1.33}}, "run_times": ["r²SCAN+rVV10 relaxation, perturbation theory with a field and Allen–Feldman sums in our DFT code (103 atoms): 1,218 s on 16 vCPUs (AMD EPYC)."]}